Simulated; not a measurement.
{"formula": "SrFe2As2", "space_group": "I4/mmm", "property": "a calculation that gave no result", "of": "the electronic and static permittivities, Born charges and optical vibrations at Γ", "method": {"name": "the dielectric response, starting from the crystal as relaxed in HSE06", "program": "our DFT code", "in_general": "Perturbation theory gives the electronic permittivity and, except in most magnets, the Born charges. Where it can't take the ground state's functional, another stands in. Harmonic vibrations give the ions' part. Against measurements, r²SCAN's electronic permittivity was typically 5% off (HSE06's 2%), at worst 31% high or 66% low, and the top frequency 3%. Across 120 crystals, r²SCAN's static permittivity was typically 4% off below 20, and 21% above. Our DFT code gives the electrons' response and force constants. A repeat uses VASP. Our own scripts take slopes where runs give only forces or Berry phases, impose symmetry and sum rules, find the modes, and apply Gonze and Lee's formulas."}, "notes": ["Its times may leave out other runs that it had begun."], "structure": {"cell": {"a": 3.993, "c": 13.01}, "sites": [["Sr", "2a", 0, 0, 0], ["Fe", "4d", 0, 0.5, 0.25], ["As", "4e", 0, 0, 0.3635]], "relaxed_in": "HSE06", "starting_structure": "a measured one from the Crystallography Open Database"}, "notes_on_the_results": {"notes": ["The electrons, or their response, did not reach self-consistency."]}, "run_times": {"this_calculation": ["Our DFT code, HSE06 DFPT Γ-point phonons with their ground state, stopped by an error, 2 runs (10 atoms, 3×3×3 k-mesh, spin-polarised): 2.4 to 2.5 min each on 32 vCPUs (AMD EPYC)."]}}